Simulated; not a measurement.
{"material": "amorphous Pb₄₆Bi₃₉W₁₅ oxide", "nominal_atomic_percent": {"Bi": 15.63, "O": 59.92, "Pb": 18.44, "W": 6.01}, "how_its_cells_were_made": "The learned potential PET-MAD-S 1.6 cooled 6 melts of about 101 atoms (starting temperature 4000 to 4500 K) at 88 to 99 K/ps, with its pressure corrected to DFT's, to 45% of their starting temperature, and then to 300 K in a few ps. VASP, in r²SCAN+rVV10 without spin, then relaxed each glass's atoms and volume at 0 K. Springs kept the hot anions from pairing. So fast a quench leaves more disorder than a real glass has, and the composition may really crystallise or unmix.", "cell": "Number 5 of 6. One cell's values scatter about the glass's.", "atoms_in_the_cell": {"Bi": 16, "O": 61, "Pb": 19, "W": 6}, "structure": {"method": "A learned potential's quench, last relaxed in r²SCAN+rVV10 by our DFT code.", "cubic_cell_side_angstrom": 12.491, "positions_angstrom": {"Bi": [[3.91, 3.24, 6.23], [2.28, 2.35, 0.3], [2.1, 11.43, 1.66], [7.39, 11.08, 9.09], [10.51, 0.35, 12.16], [5.29, 8.45, 8.7], [7.42, 4.34, 3.44], [10.32, 10.0, 2.41], [8.37, 9.37, 11.96], [8.58, 1.84, 9.79], [5.97, 2.75, 12.48], [3.21, 9.56, 5.08], [12.28, 9.1, 11.89], [4.47, 11.98, 6.73], [5.3, 11.35, 12.45], [0.67, 5.54, 0.16]], "O": [[11.01, 8.3, 3.45], [6.69, 7.38, 0.36], [9.26, 11.33, 0.49], [5.68, 6.2, 10.17], [8.57, 1.66, 4.68], [1.22, 0.93, 11.0], [4.06, 2.77, 11.19], [8.77, 5.71, 2.46], [2.5, 11.09, 6.27], [5.48, 10.48, 9.63], [11.66, 0.41, 3.49], [3.99, 10.59, 1.4], [1.13, 3.13, 8.61], [5.47, 6.72, 6.97], [9.46, 8.57, 1.06], [9.02, 0.71, 7.2], [2.88, 8.37, 9.4], [9.86, 9.38, 10.49], [1.71, 8.14, 6.7], [4.76, 9.48, 6.94], [4.89, 11.01, 4.87], [1.8, 9.81, 11.77], [6.04, 5.76, 2.92], [7.44, 8.86, 8.18], [6.19, 1.14, 5.98], [0.02, 2.06, 1.13], [7.95, 4.65, 11.36], [1.89, 10.63, 3.58], [11.43, 2.53, 6.45], [6.71, 0.72, 9.84], [3.89, 3.56, 4.17], [12.35, 0.75, 8.75], [0.08, 8.86, 9.04], [1.13, 6.17, 8.76], [5.69, 5.0, 0.07], [9.62, 0.05, 10.11], [10.06, 1.56, 1.65], [10.58, 3.35, 3.46], [1.96, 4.06, 6.08], [12.16, 9.92, 1.39], [3.76, 12.29, 11.41], [2.59, 5.96, 11.6], [12.23, 6.01, 2.2], [5.81, 0.66, 0.92], [11.21, 2.64, 10.44], [7.98, 5.66, 8.07], [0.68, 2.65, 3.69], [8.77, 1.81, 11.88], [3.45, 1.22, 5.76], [12.08, 11.05, 10.96], [4.48, 3.09, 1.48], [7.82, 6.41, 5.26], [1.9, 4.24, 1.29], [1.36, 7.59, 0.7], [6.41, 4.11, 6.15], [8.02, 11.54, 4.69], [2.73, 0.71, 2.75], [1.32, 3.45, 11.14], [7.56, 3.06, 1.71], [6.99, 11.42, 7.05], [8.15, 7.34, 10.8]], "Pb": [[0.74, 7.99, 2.86], [10.65, 6.07, 3.7], [11.42, 0.42, 6.66], [1.58, 0.33, 4.74], [3.07, 4.61, 9.97], [4.2, 5.36, 1.67], [8.08, 0.69, 2.24], [9.5, 3.7, 0.52], [6.73, 9.58, 5.68], [4.42, 1.12, 9.74], [1.79, 4.57, 3.83], [7.42, 7.53, 2.5], [3.28, 8.08, 12.04], [9.69, 3.43, 5.6], [9.2, 7.6, 8.86], [1.84, 11.32, 10.14], [10.88, 10.84, 9.15], [4.73, 1.53, 3.22], [0.15, 4.46, 7.15]], "W": [[7.82, 0.42, 5.83], [6.85, 6.08, 11.49], [1.45, 7.89, 8.43], [0.33, 2.12, 9.91], [11.7, 2.02, 2.76], [6.92, 5.74, 6.64]]}}, "density": {"method": "The volume that VASP's r²SCAN+rVV10 gave after the learned potential's quench.", "known_error": "It was 4% from the measured density (root mean square) in 45 oxide glasses and dense films.", "g_per_cm3": 7.98}, "thermal_conductivity": {"method": "Calculated by the harmonic theory of Allen and Feldman, in r²SCAN+rVV10 without spin, by our plane-wave PAW DFT code. That relaxed the cell's atoms again at its volume, to 0.003 eV/Å, and found its force constants by perturbation theory, at 500 eV and Γ. They were interpolated to 4×4×4 wavevectors, with the long-ranged forces of the Born charges. A mode's diffusivity sums its couplings to the others by the heat flux, and we gave that sum's delta function a Gaussian's standard deviation of 0.69 meV, which is four spacings of the lower half of the modes. The modes have Bose–Einstein statistics, and the structure is frozen at every temperature. Anharmonicity, the long free paths of sound waves, any electrons' heat and a film's interfaces are left out.", "known_error": "It usually reads low, and it failed its check on films. For about 55 bulk oxide glasses at room temperature, it gave a median 0.8 of the measured value, and 0.65 to 1.1 for eight in ten. About a quarter of those were measured as diffusivities, which we multiplied by our own heat capacities. For 19 oxide and nitride films the median was 0.8 too, but that range was 0.5 to 1.6, and it predicted the changes between one laboratory's films no better than assuming none. In–Zn and In–Ga–Zn oxides read 0.45 to 0.75, and no oxide of Hf or Zr could be checked. Other temperatures are nearly unchecked, and the cold values can be much lower still, as Si₃N₄'s was at 100 K.", "at_300_k_w_per_m_k": 0.335, "along_x_y_and_z_at_300_k_w_per_m_k": [0.34, 0.376, 0.289], "by_temperature_w_per_m_k": {"100 K": 0.209, "150 K": 0.259, "200 K": 0.294, "250 K": 0.318, "300 K": 0.335, "400 K": 0.355, "500 K": 0.366, "600 K": 0.373}}, "dielectric_response": {"method": "Perturbation theory in r²SCAN+rVV10 by our DFT code, on a shifted 2×2×2 mesh, with the ions' part from the harmonic modes at Γ. One soft mode can dominate that part in a cell.", "known_error": "These weren't themselves checked against measurements. In 356 oxide cells both constants were a median 2% above those of a method in VASP, whose static constant erred by about 25% against measured oxides. That one was 1.6 to 1.8 times too high for five of nine films with much La or Zr, and only 0.4 to 0.6 of the four highest measured constants, those of Nb₂O₅, SrTa₂O₆, LaLuO₃ and a bismuth borate.", "electronic_dielectric_constant": 4.76, "static_dielectric_constant": 24.9, "mean_born_charges_e": {"Bi": 3.69, "O": -2.39, "Pb": 2.92, "W": 5.25}}, "run_times": ["r²SCAN+rVV10 relaxation, perturbation theory with a field and Allen–Feldman sums in our DFT code (102 atoms): 1,076 s on 16 vCPUs (AMD EPYC)."]}